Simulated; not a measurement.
{"material": "Pm-3m Cu₃Au(111) on Fddd TiGe₂(010)", "family": "joints between two conductors", "design": {"substrate": "TiGe2", "film": "Cu3Au", "fit": 1}, "method": "One abrupt interface between two stoichiometric slabs in vacuum, at 0 K, with the film strained to the substrate. Indices are on the axes of each space group's standard setting. Each crystal was relaxed beforehand in r²SCAN+rVV10 in VASP. The learned potential PET-MAD ranked its faces and endings, and with D3 chose the arrangement, and but for magnetic metals and some other magnets set the film's thinning and inner displacements and each slab's far face, which DFT holds as they are. r²SCAN+rVV10 in our DFT code (PAW, 480 eV, dipole correction) relaxed up to 6 Å on each side of the interface, and the same atoms of each slab alone, for up to three pairs of endings. The values are those of the pair with the highest work of separation less the cost of its two cuts, which is the potential's less what the bare slabs gain in DFT.", "check_against_measurements": {"summary": "The works were compared with published values for 30 pairs. The 6 pairs of solid elements, whose values rest on estimated surface energies, were 0.27 J/m² off (root mean square), but the 24 of a metal on a carbide, nitride or boride, mostly measured as liquid drops and then raised by 28% (the median by which the solid metals' calculated surface energies exceed their liquids' measured surface tensions), were 1.3 J/m² too high on average, and their differences hardly beat predicting none (1.15 against 1.26 J/m²). The work functions of 41 faces, nearly all of elements, were 0.31 eV off, and 0.11 eV too low on average. Works between other compounds, and the distance, are unchecked. About a fifth of the library was added after this comparison: most of its magnets, ordered alloys and semimetals, every crystal of over 24 atoms, and those with Pr, Nd or a noble gas.", "properties": {"work of separation": {"bar": "missed, with an error in a change of 1.18 J/m², against a bar of 0.45 and 1.44 for predicting no change", "least_change_taken_as_resolved": "1.45 J/m²"}, "contact potential": {"bar": "missed, with an error in a change of 0.41 eV, against a bar of 0.30 and 0.82 for predicting no change", "least_change_taken_as_resolved": "0.45 eV"}}}, "warnings": ["Nothing tests how far the two crystals would react in time, or whether this interface could be grown. Other faces, endings or oxygen contents can give very different values."], "substrate": {"formula": "TiGe2", "space_group": "Fddd", "lattice_lengths_A": [5.016, 8.589, 8.74], "face": "(010)", "cells_in_the_ending": 1, "outer_planes_before_relaxing": "Ge, Ti at 0.7 Å, Ge at 1.4 Å, Ge at 2.1 Å", "on_the_relaxed_bare_face": "each element's outermost atom lies at a depth of 0.0 Å for Ge and 0.7 Å for Ti", "bare_work_function_eV": 4.67}, "film": {"formula": "Cu3Au", "space_group": "Pm-3m", "lattice_lengths_A": [3.726, 3.726, 3.726], "face": "(111)", "cells_in_the_ending": 1, "outer_planes_before_relaxing": "Cu₃Au, Cu₃Au at 2.2 Å", "on_the_relaxed_bare_face": "each element's outermost atom lies at a depth of 0.0 Å for Au and 0.1 Å for Cu", "note": "The lattice lengths are the unstrained crystal's, and the bare levels the strained film's.", "bare_work_function_eV": 5.19}, "fit": "1 cell of Cu₃Au(111) on 1 of TiGe₂(010), with [1-10] along [100], in 21.9 Å² and 42 atoms; the film is strained by −4.2% and −4.8% in the plane and +3.3% along its normal", "values": {"work_of_separation_J_per_m2": 2.45, "shortest_distance_across_A": 2.38, "contact_potential_eV": 0.52}, "standard_errors": {}, "definitions": {"work_of_separation_J_per_m2": "The energy to part the interface into two relaxed slabs, with the film still strained.", "shortest_distance_across_A": "The shortest distance between an atom of the substrate and one of the film.", "contact_potential_eV": "The film's work function less the substrate's, on the bare faces that join."}, "search": ["the learned potential PET-MAD, with D3's dispersion, relaxed 32 placings, and has a work of separation of 2.60 J/m² for this one", "TiGe₂ ends, before relaxing and in one cell of its face, in Ge, Ti at 0.7 Å, Ge at 1.4 Å, Ge at 2.1 Å", "Cu₃Au ends, before relaxing and in one cell of its face, in Cu₃Au, Cu₃Au at 2.2 Å"], "other_endings": [], "bonding": "shortest distance across 2.38 Å (Cu–Ge, the film's atom first); contacts within 1.17 times their covalent radii and 0.7 Å of both atoms' shortest: Cu–Ge 13.7 per nm² at 2.38–2.66 Å, Au–Ge 4.6 per nm² at 2.79 Å, Cu–Ti 13.7 per nm² at 2.85–3.28 Å, Au–Ti 4.6 per nm² at 2.97 Å", "structure": {"cell_A": [[5.016, 0.0, 0.0], [2.508, 4.37, 0.0], [0.0, 0.0, 38.4]], "symbols": "Ge Ti Ge Ge Ti Ge Ge Ti Ge Ge Ti Ge Ge Ti Ge Ge Ti Ge Cu Cu Cu Au Cu Cu Cu Au Cu Cu Cu Au Cu Cu Cu Au Cu Cu Cu Au Cu Cu Cu Au", "substrate_atoms": 18, "positions_from_the_learned_potential_A": [[3.77, 2.19, 6.83], [0.01, 0.0, 7.54], [1.26, 2.18, 8.04], [5.02, 4.36, 8.65], [3.76, 2.18, 9.6], [2.51, 4.37, 10.27], [6.27, 2.19, 10.91], [2.51, 0.0, 11.63], [3.76, 2.18, 12.37], [0.0, 0.0, 13.1], [6.27, 2.19, 13.81], [5.01, 4.37, 14.51], [3.75, 2.18, 15.19], [5.02, 0.0, 15.9], [6.26, 2.19, 16.67], [2.49, 0.01, 17.36], [3.77, 2.18, 17.97], [7.49, 4.33, 18.56], [0.72, 0.44, 31.39], [3.19, 0.44, 31.39], [1.96, 2.59, 31.39], [4.47, 2.62, 31.57], [3.22, 1.89, 29.23], [5.71, 1.89, 29.23], [4.46, 4.06, 29.23], [6.97, 4.07, 29.19], [5.71, 3.33, 27.01], [3.21, 3.33, 27.01], [4.46, 1.15, 27.01], [1.96, 1.15, 27.01], [0.7, 0.42, 24.81], [3.21, 0.41, 24.82], [1.95, 2.59, 24.82], [4.46, 2.6, 24.79], [3.18, 1.85, 22.61], [5.73, 1.87, 22.56], [4.46, 4.06, 22.56], [6.96, 4.05, 22.64], [5.73, 3.32, 20.24], [3.26, 3.27, 20.53], [4.47, 1.2, 20.52], [1.97, 1.13, 20.18]], "relaxed_positions_A": [[3.77, 2.19, 6.83], [0.01, 0.0, 7.54], [1.26, 2.18, 8.04], [5.02, 4.36, 8.65], [3.76, 2.18, 9.6], [2.51, 4.37, 10.27], [6.27, 2.19, 10.91], [2.51, 0.0, 11.63], [3.76, 2.18, 12.37], [0.0, 0.0, 13.1], [6.26, 2.19, 13.86], [5.01, 4.37, 14.51], [3.76, 2.19, 15.22], [5.01, 0.0, 15.94], [6.26, 2.19, 16.69], [2.48, 0.01, 17.39], [3.76, 2.18, 18.0], [7.48, 4.34, 18.6], [0.71, 0.44, 31.5], [3.18, 0.44, 31.5], [1.95, 2.58, 31.5], [4.46, 2.61, 31.68], [3.21, 1.88, 29.34], [5.7, 1.88, 29.34], [4.45, 4.05, 29.34], [6.96, 4.06, 29.3], [5.7, 3.32, 27.12], [3.2, 3.33, 27.12], [4.45, 1.15, 27.12], [1.94, 1.14, 27.12], [0.71, 0.42, 24.9], [3.21, 0.42, 24.91], [1.96, 2.6, 24.91], [4.47, 2.6, 24.87], [3.19, 1.84, 22.67], [5.74, 1.86, 22.63], [4.47, 4.05, 22.6], [6.97, 4.04, 22.73], [5.75, 3.32, 20.35], [3.25, 3.27, 20.58], [4.49, 1.2, 20.59], [1.99, 1.12, 20.13]], "largest_force_eV_per_A": 0.023}, "run_times": ["structure search with the learned potential PET-MAD and D3 (42 atoms): 122 s on 16 vCPUs (AMD EPYC).", "r²SCAN+rVV10 relaxation of a slab in our DFT code, 3 runs (18 to 42 atoms): 39 to 105 s each on 16 vCPUs (AMD EPYC).", "r²SCAN+rVV10 single point of a slab in our DFT code, 3 runs (18 to 42 atoms): 23 to 185 s each on 16 vCPUs (AMD EPYC, Intel Xeon)."]}